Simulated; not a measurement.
{"formula": "Ba2AgNpS5", "space_group": "Cmc2_1", "property": "altermagnetism and spin splitting", "method": {"name": "r²SCAN+rVV10", "program": "dft", "known_error": "Its classing of a given order agreed with a second analysis for all 137 antiferromagnets in our tests, and r²SCAN overstated the largest splitting by 40% in the one metal that we set against photoemission (Yang et al., arXiv:2405.12575)."}, "notes": ["These values belong to the calculated collinear order, which may well not be the real one, and another order would have others.", "The remaining notes are on the crystal's structure and ground state.", "A partly filled 5f shell has several states in r²SCAN, and a calculation can end in one that is up to 0.1 eV per atom above the lowest, with another gap and another ranking of the magnetic orders.", "The moments on neptunium are the spins alone, without the orbital moment, which opposes the spin and is usually as large or larger. The real moments on neptunium, and their order, may be quite different, or they may vanish.", "r²SCAN puts the filled 5f levels of neptunium too high and the empty ones too low, so the real gap may be much wider than r²SCAN's.", "With spin–orbit coupling a gap in r²SCAN+rVV10 is usually too narrow, so it needn't be nearer the real one than the gap without.", "r²SCAN+rVV10 can choose the wrong magnetic order, or give one to a crystal that really has none."], "values": {"is_altermagnet": true, "largest_spin_moment_within_a_sphere_μB": 2.47, "wave_type": "d", "mean_splitting_in_the_top_1_eV_of_filled_states_eV": 0.009, "mean_splitting_in_the_bottom_1_eV_of_empty_states_eV": 0.001, "largest_splitting_in_those_filled_states_eV": 0.087, "is_clearly_below_other_sorts_of_order": null, "best_other_order_less_best_altermagnet_meV_per_magnetic_atom": 1.6}, "structure": {"cell": {"a": 4.147, "b": 17.751, "c": 12.733}, "sites": [["Ag", "4a", 0, 0.0576, 0], ["Ba", "4a", 0, 0.3774, 0.1237], ["Ba", "4a", 0, 0.3892, 0.7465], ["Np", "4a", 0, 0.2973, 0.4221], ["S", "4a", 0, 0.0034, 0.6725], ["S", "4a", 0, 0.1534, 0.4329], ["S", "4a", 0, 0.1988, 0.0624], ["S", "4a", 0, 0.2105, 0.7857], ["S", "4a", 0, 0.4373, 0.3895]], "relaxed_in": "r²SCAN+rVV10", "starting_structure": "a calculated one from the Alexandria database"}, "ground_state": {"method": "r²SCAN+rVV10", "program": "dft", "energy_above_hull_meV_per_atom": 64, "magnetic_order": "antiferromagnetic"}, "notes_on_the_results": {"notes": ["In the calculated order, spins are parallel out to 4.15 Å, and opposed in all of the Np–Np pairs at 6.90 Å and in none at 8.29 Å. The real crystal's pattern can be another.", "It is an altermagnet, of d-wave type. No translation or inversion takes one spin's atoms to the other's, but a twofold screw rotation does. So the two spins' bands are split, with a sign that changes across two surfaces through Γ. Of the orders that were searched, the best that isn't an altermagnet lies 1.6 meV per Np higher. That compares the best order of each sort on the structure and k-points of the search's rougher runs, and so leaves out what each gains by relaxing. An order that alternates from cell to cell is no altermagnet. For each of the 5 distinct ways to double the cell, the one that is most like this order was also run, with no atom moved from this order's own relaxed structure. The lowest of those, which alternates across the (001) planes, lies 1.7 meV per Np higher. The energy that is given for the best other order counts the lowest of the doubled cells too.", "The splittings leave out spin–orbit coupling, and are between each band and the same band of the other spin at its k-point. A mean splitting is over a mesh of 251 k-points that is skewed to keep off the planes where symmetry allows no splitting. The largest splitting found in the top 1 eV of the filled states is 0.087 eV, between −0.61 and −0.53 eV from the valence top, at a point near k = (0.21, 0.33, 0.21). Bands are paired in order of energy, which understates a splitting where they cross. Here k is in the reciprocal axes of the conventional cell."]}, "run_times": {"this_property": ["r²SCAN+rVV10 single point with band energies (18 atoms, 180 k-points, bands at 125 k-points, spin-polarised): 8.7 min on 16 vCPUs (Intel Xeon).", "r²SCAN+rVV10 single point, 6 runs (spin-polarised): from 5.0 min (18 atoms, 80 k-points) to 41 min (36 atoms, 40 k-points) on 16 vCPUs (Intel Xeon), summing to 77 min.", "Together these used 23 vCPU-hours."]}}